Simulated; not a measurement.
{"formula": "RhF6", "space_group": "Pnma", "property": "refractive index and optical absorption", "method": {"name": "r²SCAN+rVV10 by independent particles, moved to HSE06's gap, without excitons, local fields, phonons or spin–orbit coupling", "program": "dft", "known_error": "We have no test on magnets, and in our tests on 54 other crystals with direct gaps over 1.2 eV, it missed the refractive index measured below the gap by 3% on average."}, "notes": ["The onsets share the error of HSE06's gap. In our one test on a magnet of a 4d or 5d metal HSE06's gap was about 2 eV wider than the measured one, and in 44 magnetic insulators of 3d metals it missed by 0.7 eV on average.", "The remaining notes are on the crystal's structure and ground state.", "Without a U, the gap in r²SCAN+rVV10 of a compound with moments on an open d shell can be several times too narrow.", "r²SCAN+rVV10 can choose the wrong magnetic order, or give one to a crystal that really has none."], "caution": "Some of these results are doubtful; see the notes after them.", "structure": {"cell": {"a": 9.039, "b": 8.3, "c": 4.796}, "sites": [["Rh", "4c", 0.1267, 0.25, 0.0887], ["F", "4c", 0.0073, 0.25, 0.7807], ["F", "4c", 0.2452, 0.25, 0.3984], ["F", "8d", 0.011, 0.0942, 0.2479], ["F", "8d", 0.2427, 0.0944, 0.9306]], "relaxed_in": "r²SCAN+rVV10", "starting_structure": "a calculated one from the Materials Cloud three-dimensional crystals database, as copied in the data set Massive Atomic Diversity"}, "values": {"refractive_index_at_long_wavelengths": 2.08, "electronic_permittivity": 4.33, "refractive_index_at_589_nm": 2.27, "refractive_index_at_589_nm_by_polarisation": {"along a": 2.29, "along b": 2.25, "along c": 2.28}, "birefringence_at_long_wavelengths": 0.019, "birefringence_at_589_nm": 0.041, "abbe_number": 5.6, "onset_of_direct_absorption_at_1_per_μm_eV": 2.83, "onset_above_band_gap_eV": 0.03, "onset_of_direct_absorption_at_10_per_μm_eV": 2.91, "direct_absorption_at_589_nm_per_μm": 0, "efficiency_of_an_ideal_solar_cell_0.5_μm_thick_by_direct_absorption_percent": 6.4}, "ground_state": {"method": "r²SCAN+rVV10", "program": "dft", "energy_above_hull_meV_per_atom": 0, "magnetic_order": "antiferromagnetic"}, "notes_on_the_results": {"notes": ["Every transition is moved up by 1.48 eV, which makes the least direct gap 2.81 eV, as in HSE06. That is also its band gap, to within 0.02 eV.", "The transition across r²SCAN+rVV10's least direct gap is forbidden or nearly so: its Kane energy 2|p|²/m is under 0.01 eV. The first transition at that point whose mean Kane energy is 1 eV or more lies 1.12 eV higher.", "The polarisations' onsets lie close together: their spread, from where one reaches 1 per μm to where all do, is 0.03 eV.", "Up to 10 eV, the mean ε₂, smoothed by 0.1 eV, has 5 peaks, of which the lowest in energy and the most prominent are 3.7 at 3.0 eV, 16 at 4.0 eV, 6.3 at 7.4 eV and 9.7 at 8.7 eV.", "Sunlight (AM1.5G) offers 3.1 mA/cm² above the band gap of 2.80 eV, of which a film 500 nm thick on a mirror, with no reflection at its front, absorbs 2.8. With only the radiative loss of a perfect absorber with that gap, a film's efficiency would be 6.4%. That is as uncertain as the absorption near the edge.", "The shift exceeds the gap that it corrects, so the strength of the absorption near the edge is uncertain. Where that absorption is strong, the index is uncertain too, even at long wavelengths. In a magnet one shift for all transitions is crude, and those within an ion's own shell, which colour many such crystals, are missing. Its magnetic order, with its orbitals, has less symmetry than the given structure, and so adds to any difference between polarisations. Domains, or warmth, would average that part out.", "The order of its spins splits polarisations that the given structure makes alike, so the spread of the onsets is unsure, and the birefringence may owe something to that order.", "The remaining notes are on the crystal's structure and ground state.", "An estimate puts this formula's other structure higher. It rests on a stored DFT result in the DFT code's r²SCAN, shifted by a fit to the scale of the DFT code's r²SCAN+rVV10. Only the shift depends on a structure that a learned potential relaxed.", "The ground state leaves out spin–orbit coupling, which is strong on Rh, and can change or remove the moments, and with them the order and any gap."]}, "run_times": {"this_property": ["HSE06 single point with band energies (56 atoms, 8 k-points, bands at 4 k-points, spin-polarised): 1.7 min on 32 vCPUs (Intel Xeon).", "r²SCAN+rVV10 single point with independent-particle optics (56 atoms, 64 k-points, 434 bands, k·p interpolation between the k-points, spin-polarised): 5.4 min on 16 vCPUs (Intel Xeon).", "r²SCAN+rVV10 single point with independent-particle optics (56 atoms, 64 k-points, 1 k-point for the optics, 110 empty bands, spin-polarised): 2.4 min on 16 vCPUs (Intel Xeon).", "Together these used 3.0 vCPU-hours."]}}